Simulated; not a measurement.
{"formula": "AgPbF4", "space_group": "I4/mcm", "property": "orbital make-up of the electronic states", "method": {"name": "r²SCAN, with Löwdin's projections of the states", "program": "our DFT code", "known_error": "In our tests on 61 crystals, our DFT code and VASP agreed within 0.05 eV on a centre and 1 point on a share nine times in ten, but another choice of orbitals often changes a share by 10 to 60% of itself, and typically moves a centre by 0.1 eV, or by 0.3 for an early metal's d and 0.7 for a metal's p."}, "notes": ["Our DFT code projects the states on free atoms' orbitals, made orthogonal by Löwdin's method, and our own script averages over energy, so counts and shares are approximate.", "A shell's centre is the mean energy of the middle 80% of its filled states, over all its element's atoms, and its marks are the means around their 10% and 90% points. Its count includes its share of the bonds, so a formally empty shell has one too.", "What a shell has below the lowest energy that is counted, as in the 2s bands of N, O and F, is left out, so its count can be short.", "Energies are from the valence-band top, and states are counted down to −12 eV, or −17 for Pb 6s. A shell may have gaps between its marks, so its centre is a mean and needn't be a level. Weight in a distant band can pull a mark far out, and the centre too.", "The shares of the highest filled and the lowest empty state are means over any states that are degenerate with them. Those within 0.3 eV can differ, since a flatter band nearby can outweigh that state.", "The rest of the states lies in shells that aren't named, such as most elements' outer s, or in no orbital, as between the atoms. Most metals' empty p shells aren't projected on, so their neighbours' counts and shares take in part of that weight.", "These states are calculated without spin–orbit coupling, which would split Pb 6p.", "The remaining notes are on the crystal's structure and ground state.", "r²SCAN can choose the wrong magnetic order, or give one to a crystal that really has none."], "caution": "The crystal's structure or ground state is in some doubt; see the notes after the results.", "structure": {"cell": {"a": 5.794, "c": 11.323}, "sites": [["Ag", "4d", 0, 0.5, 0], ["Pb", "4a", 0, 0, 0.25], ["F", "16l", 0.1869, 0.6869, 0.1271]], "relaxed_in": "r²SCAN", "starting_structure": "a calculated one, made by putting other elements into a structure from the Materials Project or the Crystallography Open Database and relaxing it with the learned potential PET-OMat"}, "values": {"filled_shells": {"Ag 4d": {"electrons_per_atom": 9.3, "centre_eV": -2.62, "lower_mark_eV": -4.9, "upper_mark_eV": -1.1}, "Pb 6s": {"electrons_per_atom": 1.9, "centre_eV": -4.67, "lower_mark_eV": -6.9, "upper_mark_eV": -0.4}, "Pb 6p": {"electrons_per_atom": 0.6, "centre_eV": -3.9, "lower_mark_eV": -5.1, "upper_mark_eV": -1.9}, "F 2p": {"electrons_per_atom": 5.6, "centre_eV": -3.3, "lower_mark_eV": -5.1, "upper_mark_eV": -1.4}}, "shares_within_0.3_eV_of_the_valence_band_top_percent": {"F 2p": 53, "Ag 4d": 30, "Pb 6s": 16, "Pb 6p": 1, "the rest": 1}, "shares_within_0.3_eV_of_the_conduction_band_bottom_percent": {"Ag 4d": 56, "F 2p": 38, "Pb 6s": 2, "Pb 6p": 1, "the rest": 2}, "shares_of_the_highest_filled_state_percent": {"F 2p": 54, "Pb 6s": 24, "Ag 4d": 22, "the rest": 1}, "shares_of_the_lowest_empty_state_percent": {"Ag 4d": 60, "F 2p": 34, "Pb 6p": 4, "the rest": 3}}, "ground_state": {"method": "r²SCAN", "program": "our DFT code", "energy_above_hull_meV_per_atom": 0, "magnetic_order": "antiferromagnetic"}, "notes_on_the_results": {"notes": ["The remaining notes are on the crystal's structure and ground state.", "Without a U, the gap in r²SCAN of a compound with moments on an open d shell can be several times too narrow."]}, "run_times": {"this_property": ["Our DFT code, r²SCAN single point with density of states (24 atoms, 100 k-points, 567-point k-mesh for the density of states, spin-polarised): 80 s on 16 vCPUs (Intel Xeon)."]}}